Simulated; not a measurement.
{"formula": "Mg2SnVO6", "space_group": "P1", "property": "relaxed structure and formation energy", "method": {"name": "r²SCAN+U (U = 1 eV on V)", "program": "dft", "known_error": "On oxides and halides with a U in our tests, it missed measured formation enthalpies by 0.03 eV per atom and volumes by 1% on average. Its competing phases and elements may have used any of our builds. Put on one zero, their energies agreed within 0.13 meV per atom in nine of ten, but about one magnetic run in fifty ended in another state."}, "notes": ["A learned potential took the relaxation's first steps, and DFT finished it. No distortion of lower symmetry was looked for, except any that an order of spins or orbitals brings, so the crystal may be unstable against one.", "The values with spin–orbit coupling rest on a further run, with no atom moved and the spins started along c. All the others leave it out.", "The hull is built from a list of measured and predicted phases of these elements, in the same method. Most of those were relaxed by a learned potential and then loosely by DFT, which in a few left the potential's cell as it was.", "The energies of the metals with a U, and of O₂, F₂ and Cl₂, each have a shift that is fitted to measured formation enthalpies.", "A label such as Mg1 counts that element's sites, in the structure's order.", "Our list of phases has no other structure of this formula, so none was compared.", "In our tests on six oxides and oxyhalides of Ti or V with one d electron, the gap in r²SCAN with a U was 0.1 to 0.7 eV too narrow in three, but about 0.8 too wide in the three whose measured gaps are only 0.1 to 0.2 eV.", "r²SCAN+U can choose the wrong magnetic order, or give one to a crystal that really has none.", "A U can give moments to a compound with one d electron that really has none, as it does the metal SrVO₃, and VO₂, whose ions really pair."], "caution": "Some of these results are doubtful; see the notes after them.", "values": {"formation_energy_eV_per_atom": -2.526, "energy_above_hull_meV_per_atom": 52, "band_gap_eV": 1.15, "gap_is_direct": false, "least_direct_gap_eV": 1.29, "density_g_per_cm3": 4.97, "volume_Å3_per_atom": 10.5, "magnetic_order": "ferromagnetic", "kind_of_order_is_decided_in_this_method": true, "net_moment_μB_per_formula_unit": 1.0, "formation_energy_with_spin_orbit_eV_per_atom": -2.524, "band_gap_with_spin_orbit_eV": 1.15, "dimensions_of_bonding": 3, "is_polar": true, "nearest_neighbours_Å": {"V–O": 1.79, "Mg–O": 1.99, "Sn–O": 2.01}, "neighbours": {"Mg1 and Mg2": "6 O at 1.99 to 2.25 Å [MgO₆ octahedron, uneven bonds, angles 75 to 107°]", "Sn": "6 O at 2.01 to 2.23 Å [SnO₆ octahedron, uneven bonds, angles 79 to 102°]", "V": "6 O at 1.79 to 2.05 Å [VO₆ octahedron, uneven bonds, angles 80 to 100°]", "O1, O2, O3, O5 and O6": "2 Mg at 1.99 to 2.15 Å, 1 Sn at 2.01 to 2.13 Å and 1 V at 1.94 to 2.05 Å", "O4": "1 V at 1.79 Å, 2 Mg at 2.08 and 2.25 Å and 1 Sn at 2.23 Å"}, "shortest_distances_of_other_pairs_Å": {"Mg–V": 2.86, "Mg–Sn": 2.91, "Sn–V": 3.7, "Mg–Mg": 3.73}, "lowest_mixture_of_other_formulas": [{"formula": "MgVO3", "space_group": "Cmcm", "share_of_atoms": 0.5, "formation_energy_eV_per_atom": -2.749, "structure_is_from": "the Materials Project"}, {"formula": "Mg2SnO4", "space_group": "P4_122", "share_of_atoms": 0.35, "formation_energy_eV_per_atom": -2.595, "structure_is_from": "Alexandria"}, {"formula": "SnO2", "space_group": "P4_2/mnm", "share_of_atoms": 0.15, "formation_energy_eV_per_atom": -1.968, "structure_is_from": "the Materials Project"}], "energy_above_that_mixture_meV_per_atom": 52}, "structure": {"cell": {"a": 5.107, "b": 5.133, "c": 5.451, "alpha": 62.19, "beta": 62.4, "gamma": 60.71}, "sites": [["Mg", "1a", 0, 0, 0], ["Mg", "1a", 0.4945, 0.5075, 0.5037], ["Sn", "1a", 0.791, 0.7901, 0.6346], ["V", "1a", 0.2914, 0.2998, 0.1275], ["O", "1a", 0.088, 0.4002, 0.8375], ["O", "1a", 0.1776, 0.9257, 0.3249], ["O", "1a", 0.3938, 0.6885, 0.8293], ["O", "1a", 0.5479, 0.2015, 0.32], ["O", "1a", 0.6745, 0.0974, 0.8292], ["O", "1a", 0.9088, 0.5825, 0.3209]], "relaxed_in": "r²SCAN+U (U = 1 eV on V)", "before_relaxation": {"source": "a calculated one from the Alexandria database", "space_group": "P1", "cell": {"a": 5.176, "b": 5.206, "c": 5.526, "alpha": 62.17, "beta": 62.41, "gamma": 60.66}, "sites": [["Mg", "1a", 0, 0, 0], ["Mg", "1a", 0.4967, 0.5082, 0.5001], ["Sn", "1a", 0.7907, 0.7915, 0.6334], ["V", "1a", 0.2915, 0.3005, 0.1239], ["O", "1a", 0.0884, 0.4, 0.8378], ["O", "1a", 0.18, 0.9236, 0.3239], ["O", "1a", 0.3938, 0.6888, 0.8282], ["O", "1a", 0.5505, 0.2016, 0.3204], ["O", "1a", 0.676, 0.0984, 0.8279], ["O", "1a", 0.9089, 0.5837, 0.3201]]}}, "notes_on_the_results": {"notes": ["Through its 6 O, Mg1 shares a face with 1 Sn, edges with 3 V, and corners with 6 Mg (Mg–O–Mg 123 to 130°) and 3 Sn. Through its 6 O, Mg2 shares a face with 1 V, edges with 3 Sn, and corners with 6 Mg (Mg–O–Mg 123 to 130°) and 3 V. Through its 6 O, Sn shares a face with 1 Mg, edges with 3 Mg, and corners with 3 Mg and 6 V. Through its 6 O, V shares a face with 1 Mg, edges with 3 Mg, and corners with 3 Mg and 6 Sn.", "The formation energy is relative to hcp Mg, grey Sn, V's fitted energy and O₂'s fitted energy.", "Occupations of the d shells' natural orbitals, out of 1 for each spin, with U = 1 eV on V: V, majority 0.98, 0.36, 0.29, 0.22, 0.21 and minority 0.31, 0.28, 0.18, 0.17, 0.11.", "The electrons with a U may settle in several states, and this is the lowest that a search found in this cell.", "The band gap is indirect, from a point near k = (0.2, 0.33, 0.62) to the zone-boundary point k = (0.5, 0, 0.5). Both edges of the gap belong to the majority spin. The least direct gap within one spin lies at the zone-boundary point k = (0.5, 0, 0.5). Here k is in the reciprocal axes of the conventional cell."]}, "run_times": {"relaxation_and_ground_state": ["The learned potential PET-OMat, first guess at the structure, which DFT may not use (10 atoms): 10 s on 4 vCPUs (AMD EPYC).", "r²SCAN+U single point, 13 runs (10 atoms): from 11 s (108 k-points, light settings) to 36 s (108 k-points, spin-polarised) on 4 vCPUs (AMD EPYC), summing to 4.6 min.", "r²SCAN+U single point, 9 runs (spin-polarised): from 9 s (20 atoms, 45 k-points, light settings) to 92 s (40 atoms, 108 k-points) on 16 vCPUs (AMD EPYC), summing to 3.3 min.", "r²SCAN+U search for the lowest filling of the orbitals, 2 runs (10 atoms, 3×3×3 k-mesh, spin-polarised, light settings): 12 to 31 s each on 4 vCPUs (AMD EPYC).", "r²SCAN+U relaxation, 4 runs (spin-polarised): from 22 s (10 atoms, 108 k-points, 8 steps) to 44 s (20 atoms, 216 k-points, 2 steps) on 16 vCPUs (AMD EPYC), summing to 2.4 min.", "r²SCAN+U single point with band energies, 2 runs (10 atoms, 432 k-points, spin-polarised): 24 s (bands at 22 k-points) and 34 s (bands at 263 k-points) on 16 vCPUs (AMD EPYC).", "r²SCAN+U single point with band energies (10 atoms, 60 k-points, bands at 19 k-points, spin-polarised): 22 s on 4 vCPUs (AMD EPYC).", "r²SCAN+U+SOC single point with band energies (10 atoms, 60 k-points, bands at 19 k-points): 41 s on 16 vCPUs (AMD EPYC).", "Together these used 2.4 vCPU-hours."]}}